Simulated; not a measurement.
{"formula": "HfNbCoSi2", "space_group": "C2/m", "property": "plasma frequency and Fermi velocity", "method": {"name": "r²SCAN", "program": "The DFT code and BoltzTraP2 26.3.1", "known_error": "In our tests on 28 metals, its plasma frequencies missed the measured ones by 13% in the median and were mostly too high, most of all in the magnets Fe and FeSn, at 1.7 and 2.6 times the measured."}, "notes": ["BoltzTraP2 interpolated the bands from 1472 irreducible k-points. The sums over the Fermi surface are at 300 K, without spin–orbit coupling. The plasma frequency is Drude's, unscreened. All electrons are taken to have one mean free path λ, which isn't calculated. Correlations that make electrons heavier are left out.", "These are the figures of the magnetic order that is given, and can change much with that order.", "The remaining notes are on the crystal's structure and ground state.", "r²SCAN puts the magnetic metals Cr, Fe and Co too low in energy beside many of their compounds, so one that has been made can seem unstable, most of all where that element is among its competing phases.", "r²SCAN can give a metal moments that are too large, or that the real one lacks, and can choose the wrong order."], "values": {"plasma_frequency_eV": 2.11, "rms_fermi_velocity_1e5_m_per_s": 2.31, "resistivity_times_mean_free_path_1e-16_ohm_m2": 27.9, "lowest_plasma_frequency_eV": 2.01, "highest_plasma_frequency_eV": 2.25, "resistivity_times_mean_free_path_along_best_axis_1e-16_ohm_m2": 24.8, "resistivity_times_mean_free_path_along_worst_axis_1e-16_ohm_m2": 30.2}, "structure": {"cell": {"a": 9.552, "b": 3.851, "c": 9.203, "beta": 119.13}, "sites": [["Hf", "4i", 0.0055, 0, 0.1783], ["Nb", "4i", 0.1873, 0, 0.5972], ["Co", "4i", 0.2788, 0, 0.1285], ["Si", "4i", 0.3528, 0, 0.9248], ["Si", "4i", 0.4827, 0, 0.6187]], "relaxed_in": "r²SCAN", "starting_structure": "a calculated one from the Open Quantum Materials Database"}, "ground_state": {"method": "r²SCAN", "program": "dft", "energy_above_hull_meV_per_atom": 27, "magnetic_order": "antiferromagnetic"}, "notes_on_the_results": {"notes": ["The plasma frequency is 2.25 eV at 5° from a, 2.07 along b and 2.01 at 5° from the normal to the ab plane, with a root mean square of 2.11. On their own k-mesh, these sums have 0.47 states per eV and atom at the Fermi level.", "The resistivity times λ is 24.8 × 10⁻¹⁶ Ω m² at 4° from a, 29.2 at 4° from the normal to the ab plane and 30.2 along b, with a harmonic mean of 27.9."]}, "run_times": {"this_property": ["r²SCAN single point with band energies, 11 runs (20 atoms, 320 k-points, spin-polarised): from 53 s (bands at 368 k-points) to 2.6 min (bands at 320 k-points) on 16 vCPUs (AMD EPYC), summing to 18 min.", "BoltzTraP2, band interpolation and Boltzmann transport, 4 runs (20 atoms, 16 bands): from 5 s (80 irreducible k-points) to 15 s (1,472 irreducible k-points) on 4 vCPUs (AMD EPYC), summing to 32 s.", "Together these used 4.9 vCPU-hours."]}}